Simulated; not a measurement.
{"formula": "V2CrGa", "space_group": "P4_2/mmc", "property": "band gap", "method": {"name": "HSE06, without phonons or spin–orbit coupling", "program": "dft", "known_error": "In our tests HSE06 closed several narrow gaps, of up to 0.3 eV, and an optical one of 0.75 eV. A zero can also be false where the real crystal has a lower symmetry."}, "notes": ["The remaining notes are on the crystal's structure and ground state.", "r²SCAN puts the magnetic metals Cr, Fe and Co too low in energy beside many of their compounds, so one that has been made can seem unstable, most of all where that element is among its competing phases.", "r²SCAN can give a metal moments that are too large, or that the real one lacks, and can choose the wrong order."], "caution": "The crystal's structure or ground state is in some doubt; see the notes after the results.", "structure": {"cell": {"a": 4.795, "c": 4.835}, "sites": [["V", "4j", 0.2433, 0, 0], ["Cr", "2f", 0.5, 0.5, 0.25], ["Ga", "2c", 0, 0.5, 0]], "relaxed_in": "r²SCAN", "starting_structure": "a calculated one from the Open Quantum Materials Database"}, "values": {"band_gap_eV": 0.0}, "ground_state": {"method": "r²SCAN", "program": "dft", "energy_above_hull_meV_per_atom": 42, "band_gap_eV": 0.0, "magnetic_order": "antiferromagnetic"}, "notes_on_the_results": {"notes": ["The bands touch, cross or nearly do, so any gap is under 0.05 eV.", "The band edges aren't followed once the gap has closed, so how far the bands overlap or have crossed is unknown.", "The remaining notes are on the crystal's structure and ground state.", "In its magnetic order, a distortion strains the crystal by up to 0.4% and shifts atoms by up to 0.06 Å, which is averaged out in the structure that is given."]}, "run_times": {"this_property": ["HSE06 single point with band energies (8 atoms, 128 k-points, bands at 9 k-points, spin-polarised): 49 s on 16 vCPUs (AMD EPYC).", "HSE06 single point (8 atoms, 128 k-points, spin-polarised): 2.6 min on 16 vCPUs (Intel Xeon).", "Together these used 55 vCPU-minutes."]}}